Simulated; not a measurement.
{"formula": "CrCo5Ga4", "space_group": "P4/mmm", "property": "Bader charges", "method": {"name": "r²SCAN, with Bader's analysis of the density", "program": "our DFT code", "known_error": "In our tests on over 100 crystals, our DFT code's and VASP's mean charges of an element differed by 0.01 e in the median, and by about 0.3 e at most, in perchlorates, where our DFT code's match a calculation with all the electrons."}, "notes": ["Sites are numbered by element in the order of the structure's list, and are given only where an element's atoms differ by 0.05 e or more.", "A Bader charge is not an oxidation state: in a salt it's usually smaller, and in an alloy it also counts how the atoms share the space.", "Our own script averages the atoms' charges, and gives any maximum of the density on a bond between two like atoms of a non-metal or metalloid to those atoms.", "Electrons between the atoms, as in an electride, count as an atom's unless the density has a maximum there.", "The remaining notes are on the crystal's structure and ground state.", "r²SCAN puts the magnetic metals Cr, Fe and Co too low in energy beside many of their compounds, so one that has been made can seem unstable, most of all where that element is among its competing phases.", "r²SCAN can give a metal moments that are too large, or that the real one lacks, and can choose the wrong order."], "caution": "The crystal's structure or ground state is in some doubt; see the notes after the results.", "structure": {"cell": {"a": 2.849, "c": 14.284}, "sites": [["Cr", "1a", 0, 0, 0], ["Co", "1d", 0.5, 0.5, 0.5], ["Co", "2h", 0.5, 0.5, 0.0983], ["Co", "2h", 0.5, 0.5, 0.3012], ["Ga", "2g", 0, 0, 0.1975], ["Ga", "2g", 0, 0, 0.4005]], "relaxed_in": "r²SCAN", "starting_structure": "a calculated one from the Alexandria database"}, "values": {"mean_charges_e": {"Cr": 0.7, "Co": -0.38, "Ga": 0.3}, "charges_of_unlike_sites_e": {"Co1": -0.34, "Co2": -0.44, "Co3": -0.35, "Ga1": 0.27, "Ga2": 0.34}, "mean_basin_volumes_Å3": {"Cr": 10.0, "Co": 12.0, "Ga": 11.5}}, "ground_state": {"method": "r²SCAN", "program": "our DFT code", "energy_above_hull_meV_per_atom": 30, "magnetic_order": "ferromagnetic", "kind_of_order_is_decided_in_this_method": false}, "notes_on_the_results": {"notes": ["The remaining notes are on the crystal's structure and ground state.", "The magnetic order is undecided, since the lowest states are too close to rank with confidence."]}, "run_times": {"this_property": ["Our DFT code, r²SCAN single point with Bader charges (10 atoms, 800 k-points, spin-polarised): 3.2 min on 4 vCPUs (AMD EPYC)."]}}